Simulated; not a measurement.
{"formula": "Y2Au3In", "space_group": "Fmmm", "property": "electric field gradients and quadrupole couplings", "method": {"name": "r²SCAN", "program": "dft", "known_error": "These runs use's own PAW data, which differ from the ground state's."}, "notes": ["The gradients are for atoms at rest. Vzz is the tensor's principal value of largest size. A coupling is the size of eQVzz/h, for the isotope's tabulated quadrupole moment Q (Stone, IAEA, INDC(NDS)-0833, 2021). A site's number counts its element's sites in the structure's order.", "Spin–orbit coupling is left out, which can move the gradients at and beside Au and In. In our tests it moved some heavy elements' by next to nothing, and Bi's in Bi₂Se₃ by over half."], "caution": "Some of these results are doubtful; see the notes after them.", "structure": {"cell": {"a": 6.82, "b": 9.461, "c": 16.415}, "sites": [["Y", "8f", 0.25, 0.25, 0.25], ["Y", "8g", 0.2421, 0, 0], ["Au", "8i", 0, 0, 0.168], ["Au", "16m", 0, 0.2476, 0.4163], ["In", "8i", 0, 0, 0.334]], "relaxed_in": "r²SCAN", "starting_structure": "a guess, made by putting other elements into a known structure and scaling its cell"}, "values": {"sites": {"Y1": {"Vzz_1e21_V_per_m2": -0.52, "asymmetry": 0.46}, "Y2": {"Vzz_1e21_V_per_m2": 0.71, "asymmetry": 0.91}, "Au1": {"Vzz_1e21_V_per_m2": 35.4, "asymmetry": 0.21, "Vzz_axis": "along a", "isotope": "197Au", "quadrupole_coupling_size_MHz": 468, "highest_NQR_line_MHz": 236}, "Au2": {"Vzz_1e21_V_per_m2": 43.5, "asymmetry": 0.13, "Vzz_axis": "along a", "isotope": "197Au", "quadrupole_coupling_size_MHz": 575, "highest_NQR_line_MHz": 288}, "In": {"Vzz_1e21_V_per_m2": 24.4, "asymmetry": 0.06, "isotope": "115In", "quadrupole_coupling_size_MHz": 455, "highest_NQR_line_MHz": 75.9}}}, "ground_state": {"method": "r²SCAN", "program": "dft", "energy_above_hull_meV_per_atom": 92, "magnetic_order": "none"}, "notes_on_the_results": {"notes": ["By Löwdin's projections in the DFT code, Au1's d orbitals hold 9.60 electrons, and dxy + dx²−y² − (dxz + dyz)/2 − dz² is −0.02, with z along the axis of Vzz; Au2's d orbitals hold 9.63 electrons, and dxy + dx²−y² − (dxz + dyz)/2 − dz² is −0.06, with z along the axis of Vzz. These counts move charge from anions to cations, so they compare only between sites with like neighbours, and to about 0.03 electron. A positive imbalance makes Vzz more positive, but uneven p orbitals, which aren't counted, often outweigh it.", "The gradient at Au1 and Au2 is less sure than the known error says. Those of linear gold(I) were 11 to 38% too small, and those of square-planar gold(III) up to 1.9 mm/s off, most of all where the measured one is near zero.", "At Y1, Y2 and In, a coarser mesh of k-points may change the gradient by up to a quarter, or by 0.04 × 10²¹ V/m² where it is small.", "Where the asymmetry is near 1, Vzz's sign and axis say little."]}, "run_times": {"this_property": ["r²SCAN single point with electric field gradients (12 atoms, 720 k-points): 79 s on 4 vCPUs (Intel Xeon).", "r²SCAN single point with electric field gradients on a coarser k-mesh as a check (12 atoms, 324 k-points): 1.8 min on 4 vCPUs (Intel Xeon).", "r²SCAN single point (12 atoms, 324 k-points): 36 s on 4 vCPUs (AMD EPYC).", "Together these used 15 vCPU-minutes."]}}